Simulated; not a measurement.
{"formula": "Na2CeMnSe4", "space_group": "P2/m", "property": "effective masses", "method": {"name": "r²SCAN without spin–orbit coupling or phonons, as the bare bands' conductivity masses, averaged over each edge's carriers at 300 K", "program": "The DFT code and BoltzTraP2 26.3.1"}, "notes": ["A carrier's mass is the harmonic mean over directions.", "The distance to the next band is the least at one k-point, among the states within 0.1 eV of the edge.", "The moments are held in their order, which a real crystal may have lost at 300 K. Another order, even of nearly the same energy, can halve or double a heavy mass.", "Values are capped at 50 mₑ. A heavier mass is only rough, and the interpolation's noise can make it far too light.", "The remaining notes are on the crystal's structure and ground state.", "r²SCAN leaves the 4f electron of trivalent Ce at the Fermi level, which can make an insulator a metal. A partly filled 4f shell has several states in r²SCAN, and a calculation can end in one that is up to 0.1 eV per atom above the lowest.", "r²SCAN can choose the wrong magnetic order, or give one to a crystal that really has none."], "caution": "Some of these results are doubtful; see the notes after them.", "values": {"electron_mass_mₑ": 25, "electron_masses_by_direction_mₑ": {"along b": 8.6, "at 5° from [101]": "over 50", "at 2° from [10−1]": "over 50"}, "electron_density_of_states_mass_mₑ": 29, "effective_density_of_conduction_states_at_300_K_per_cm3": 3.9e+21, "distance_to_the_next_conduction_band_of_its_spin_eV": 0.0, "hole_mass_mₑ": 1.3, "hole_masses_by_direction_mₑ": {"along b": 0.71, "along [101]": 1.1, "at 3° from [10−1]": "over 50"}, "hole_density_of_states_mass_mₑ": 2.5, "effective_density_of_valence_states_at_300_K_per_cm3": 1e+20, "distance_to_the_next_valence_band_of_its_spin_eV": 0.27}, "structure": {"cell": {"a": 6.906, "b": 4.125, "c": 7.296, "beta": 108.8}, "sites": [["Na", "1a", 0, 0, 0], ["Na", "1e", 0.5, 0.5, 0], ["Ce", "1f", 0, 0.5, 0.5], ["Mn", "1g", 0.5, 0, 0.5], ["Se", "2m", 0.2517, 0, 0.7309], ["Se", "2n", 0.2687, 0.5, 0.2803]], "relaxed_in": "r²SCAN", "starting_structure": "a calculated one from the Alexandria database"}, "ground_state": {"method": "r²SCAN", "program": "dft", "energy_above_hull_meV_per_atom": 26, "magnetic_order": "antiferromagnetic"}, "notes_on_the_results": {"notes": ["Electrons: 8.62 mₑ along b, 390 at 5° from [101] and over 1300 at 2° from [10−1], with a harmonic mean of 25.2. Their density-of-states mass, with all bands and valleys, is 28.8 mₑ. At the edge's own wavevector, the next band of its spin lies 0.03 eV higher. Among the states within 0.1 eV of the edge, that vertical distance falls to zero.", "Holes: 0.71 mₑ along b, 1.07 along [101] and 72 at 3° from [10−1], with a harmonic mean of 1.27. Their density-of-states mass, with all bands and valleys, is 2.52 mₑ. At the edge's own wavevector, the next band of its spin lies 0.48 eV lower. Among the states within 0.1 eV of the edge, that vertical distance falls to about 0.27 eV.", "HSE06 puts a band edge in another valley, so the masses may differ from these.", "The gap of these bands, 0.36 eV, is well under HSE06's, 1.23, so their edges may be other states than the real ones, or have other shapes.", "The real crystal may be a metal, without these band edges.", "The conduction band may be cerium's 4f, which r²SCAN misplaces.", "The magnetic cell is twice as large as the crystal's primitive cell. That folds the bands, so the next band can be the same one, brought from another wavevector.", "The interpolation failed our checks on a uniform k-mesh of 144 points, so these masses are from one of 392, with any finer points near the band edges.", "A check of the slopes at some points suggests that the interpolation makes the electrons about 8% too heavy.", "The remaining notes are on the crystal's structure and ground state.", "Without a U, the gap in r²SCAN of a compound with moments on an open d shell can be several times too narrow.", "Its Ce comes out tetravalent, with no moment, which is doubtful in a compound without N, O, F or Cl: in our tests Ce was trivalent in all 30 such compounds that had a gap and a measured structure, though most of their formulas ask for that. So the real crystal, if it exists, may have moments on Ce, and then a narrower gap or none, whatever the method's usual error."], "on_the_method": {"known_error": "We have no test on magnets or on bands as narrow as its electrons', whose masses depend strongly on the functional, and whose real carriers often hop as small polarons."}}, "run_times": {"this_property": ["r²SCAN single point with band energies, 14 runs (16 atoms, 120 k-points, spin-polarised): from 57 s (bands at 50 k-points) to 2.4 min (bands at 320 k-points) on 16 vCPUs (Intel Xeon), summing to 21 min.", "BoltzTraP2, band interpolation and Boltzmann transport (16 atoms, 30 bands, 558 irreducible k-points): 7 s on 4 vCPUs (AMD EPYC).", "BoltzTraP2, band interpolation and Boltzmann transport (16 atoms, 30 bands, 2,334 irreducible k-points): 2.8 min on 32 vCPUs (Intel Xeon).", "Together these used 7.0 vCPU-hours."]}}